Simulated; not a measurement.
{"formula": "Na2UF6", "space_group": "P321", "property": "electric field gradients and quadrupole couplings", "method": {"name": "r²SCAN+U (U = 1 eV on uranium)", "program": "dft", "known_error": "In our tests on 74 crystals, none a known magnet or with a U, 83 quadrupole couplings lay typically 10% from the measured ones, but small ones can be far off, and in four salts with nearly degenerate d orbitals Fe's Mössbauer splittings were mostly 1.6 to 3 times too large."}, "notes": ["The gradients are for atoms at rest. Vzz is the tensor's principal value of largest size. A coupling is the size of eQVzz/h, for the isotope's tabulated quadrupole moment Q (Stone, IAEA, INDC(NDS)-0833, 2021). A site's number counts its element's sites in the structure's order.", "Spin–orbit coupling is left out, which can move the gradients at and beside U. In our tests it moved some heavy elements' by next to nothing, and Bi's in Bi₂Se₃ by over half.", "The remaining notes are on the crystal's structure and ground state.", "A real form can lie above another if it is made at high pressure or temperature. DFT can also misrank two forms, as r²SCAN puts rutile above anatase, and hcp Co above bcc.", "The ground state's moments on uranium are the spins alone, without the orbital moments that spin–orbit coupling brings. The real moments on uranium, and their order, may be quite different, or they may vanish.", "In our tests on UO₂, CeO₂ and CeF₃, the gap in r²SCAN+U was about 1 to 3 eV too narrow (against the measured gaps in Chen and Kaltsoyannis, J. Phys. Chem. C 126, 11426, 2022; Lukens et al., Chemical Science, 2023; and Itoh et al., Journal of Luminescence, 2009).", "With spin–orbit coupling a gap in r²SCAN+U is usually too narrow, so it needn't be nearer the real one than the gap without.", "r²SCAN+U can choose the wrong magnetic order, or give one to a crystal that really has none."], "caution": "Some of these results are doubtful; see the notes after them.", "values": {"sites": {"Na": {"Vzz_1e21_V_per_m2": 0.91, "asymmetry": 0.1, "Vzz_axis": "along c", "isotope": "23Na", "quadrupole_coupling_size_MHz": 2.3, "highest_NQR_line_MHz": 1.15}, "U": {"Vzz_1e21_V_per_m2": null}, "F1": {"Vzz_1e21_V_per_m2": 3.47, "asymmetry": 0.81}, "F2": {"Vzz_1e21_V_per_m2": -4.27, "asymmetry": 0.43}}}, "structure": {"cell": {"a": 5.935, "c": 3.744}, "sites": [["Na", "2d", "1/3", "2/3", 0.4282], ["U", "1a", 0, 0, 0], ["F", "3e", 0.6241, 0, 0], ["F", "3f", 0.2526, 0, 0.5]], "relaxed_in": "r²SCAN+U (U = 1 eV on uranium)", "starting_structure": "a calculated one from the Materials Project"}, "ground_state": {"method": "r²SCAN+U", "program": "dft", "energy_above_hull_meV_per_atom": 18, "magnetic_order": "antiferromagnetic"}, "notes_on_the_results": {"notes": ["In 10²¹ V/m², Vzz comes out as −13.9 (asymmetry 0.19) at U. That isn't given as a value, since the f shell may be partly filled, and this calculation can't be relied on for which of its orbitals are filled.", "The gradients are those of the magnetic state, whose order, uneven filling of the orbitals or slight distortion can give a site a gradient or an asymmetry that the structure's symmetry forbids. Where it makes a site's atoms differ, the largest is given. Vzz runs from +3.31 to +3.47 at F1 and from −4.27 to −3.86 at F2. An NQR line leaves out the hyperfine field of that order, which would split it.", "Where the asymmetry is near 1, Vzz's sign and axis say little.", "The remaining notes are on the crystal's structure and ground state.", "The crystal lies 18 meV per atom above another structure of this formula, a measured one (COD 1001038) in space group P3.", "An order of the f orbitals strains the crystal by up to 0.7% and shifts atoms by up to 0.02 Å, which is averaged out in the structure that is given.", "The electrons with a U may settle in several states, and this is the lowest that a search found in this cell."]}, "run_times": {"this_property": ["r²SCAN+U single point with electric field gradients (18 atoms, 160 k-points, spin-polarised): 29 s on 16 vCPUs (AMD EPYC)."]}}